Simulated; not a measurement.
{"series": "Wet etching of Si(OSiH₃)₃–H, with 3 further water molecules", "what_changes": "the etchant", "about": "These values are gathered from the members' own records, and the series may have further members that aren't given here. A pair of members is compared in the methods that have both. The methods disagree on it if two put it in opposite orders, each by more than any stated margin, and it's otherwise too close to tell if one is within that margin. Signs are counted likewise. A percentage is null where the mean size is within the margin. Agreement between methods doesn't show that they're right.", "quantities": [{"quantity": "the free-energy barrier at 25 °C, in kJ/mol, as the largest rise from the separate reactants, their complex or an intermediate", "methods_and_checks": ["Each cluster is a free molecule, whose name gives the bond that breaks after a dash, or as atoms 1 and 2 of its SMILES, and one step's rate isn't a film's etch rate. The functionals' values are def2-TZVPD single points by PySCF 2.15.1, in SMD water unless another continuum is named, on B3LYP-D4's structures, which a learned potential proposed, and with B3LYP-D4's vibrations. Any CCSD(T) is Psi4 1.11's DLPNO, with MP2's correction to the basis limit and ωB97M-V's solvation. The separate reactants are the cluster alone, and the etchant with its waters, each at 1 mol/L but for water, which is pure. Every method's barrier is along the path whose top is the lowest found by ωB97M-V, though it may start from a minimum beside that path, and every method's highest free energy is on that same path, which needn't be the lowest by the other methods. These calculations missed their check against measurements. ωB97M-V's barriers are 13 kJ/mol (17%) off on average for molecules in water, and order 49 of 53 clearly different pairs rightly, but its differences are about as far off as the measured ones are large. Against films' etch rates it's 27 kJ/mol (30%) off for Si, Ge and their compounds, and 44 (54%) too low for metals' oxides. It orders only 24 of 35 clear pairs of films rightly, and wrongly makes nitride faster than silica in dilute HF, and Ge slower than Si in H₂O₂.", {"for": ["H₃O⁺ (hydrolysis)"], "about": "H₃O⁺ has to stay beside the bond, and one of its own few waters attacks, so its barrier is probably higher than in a bath. "}, {"for": ["H₃O⁺ (hydrolysis)", "water, helped by HF", "water, helped by F⁻", "water, helped by H₃PO₄", "water, helped by NH₃", "water, helped by ethylenediamine", "OH⁻ with N(CH₃)₄⁺"], "about": "Water's own path also runs in such a bath, so a barrier above water's doesn't mean that this etchant slows the step."}, {"for": ["two HF", "HF with H₃O⁺", "F⁻ with NH₄⁺", "HF₂⁻ with NH₄⁺", "HF with HCl", "HF with acetic acid", "HCl", "OH⁻ with N(CH₃)₄⁺", "H₂O₂ with H₃O⁺, as an oxidant", "H₂O₂ with HF, as an oxidant", "H₂O₂ with F⁻, as an oxidant", "H₂O₂ with NH₃, as an oxidant", "H₂O₂ with HCl, as an oxidant", "peracetic acid with HF, as an oxidant", "H₂SO₅, as an oxidant"], "about": "The etchant's parts start together, and the cost of bringing them together from a dilute bath is left out."}, {"for": ["H₂O₂, as an oxidant", "HO₂⁻, as an oxidant", "peracetic acid, as an oxidant", "H₂O₂ with H₃O⁺, as an oxidant", "H₂O₂ with HF, as an oxidant", "H₂O₂ with F⁻, as an oxidant", "H₂O₂ with NH₃, as an oxidant", "H₂O₂ with HCl, as an oxidant", "peracetic acid with HF, as an oxidant", "H₂SO₅, as an oxidant"], "about": "In our oxidations by peroxides, ωB97M-V is on average 14 kJ/mol (about 12% of the barrier) above CCSD(T) at 100 highest saddles whose O–O is over 1.7 Å, by up to 49, but on average level with it at 292 shorter ones. So a barrier with a long O–O is probably too high, and its choice between two mechanisms with unlike O–O lengths is unreliable."}, {"for": ["H₂O₂, as an oxidant", "HO₂⁻, as an oxidant", "peracetic acid, as an oxidant", "H₂O₂ with H₃O⁺, as an oxidant", "H₂O₂ with HF, as an oxidant", "H₂O₂ with F⁻, as an oxidant", "H₂O₂ with NH₃, as an oxidant", "H₂O₂ with HCl, as an oxidant", "peracetic acid with HF, as an oxidant", "H₂SO₅, as an oxidant", "HOCl, as an oxidant", "ClO⁻, as an oxidant", "Cl₂, as an oxidant", "Br₂, as an oxidant"], "about": "The products' complex is the lowest oxidised form that was found, which may lie further steps beyond the last saddle."}, {"for": ["HOCl, as an oxidant", "ClO⁻, as an oxidant"], "about": "The search sought only the transfer of the oxidant's O, and not of its Cl, which may be much faster."}], "members": [{"member": "water", "note": "Associative.", "ωB97M-V": 112.4, "PBE0-D3(BJ)": 102.8, "r²SCAN-D4": 87.3, "LC-ωPBE-D3(BJ)": 112.8, "CCSD(T)": 124.2, "ωB97M-V in C-PCM": 117.7}, {"member": "H₃O⁺ (hydrolysis)", "note": "Associative.", "PBE0-D3(BJ)": 132.0, "r²SCAN-D4": 119.1, "LC-ωPBE-D3(BJ)": 140.8, "ωB97M-V in C-PCM": 151.8}, {"member": "HF", "note": "Associative.", "ωB97M-V": 83.3, "PBE0-D3(BJ)": 79.4, "r²SCAN-D4": 64.1, "LC-ωPBE-D3(BJ)": 85.3, "CCSD(T)": 95.3, "ωB97M-V in C-PCM": 91.8}, {"member": "F⁻", "note": "Associative.", "ωB97M-V": 78.9, "PBE0-D3(BJ)": 75.5, "r²SCAN-D4": 63.8, "LC-ωPBE-D3(BJ)": 85.4, "CCSD(T)": 91.6, "ωB97M-V in C-PCM": 77.6}, {"member": "HF₂⁻", "note": "Associative.", "ωB97M-V": 88.0, "PBE0-D3(BJ)": 101.3, "r²SCAN-D4": 85.9, "LC-ωPBE-D3(BJ)": 101.9, "CCSD(T)": 102.5, "ωB97M-V in C-PCM": 90.5}, {"member": "two HF", "note": "Associative. Its zero leaves out the coming together of HF and HF from a dilute bath, whose free energy is +4 kJ/mol by ωB97M-V at 1 mol/L, from three waters round each.", "ωB97M-V": 91.5, "PBE0-D3(BJ)": 91.6, "r²SCAN-D4": 74.9, "LC-ωPBE-D3(BJ)": 94.8, "ωB97M-V in C-PCM": 105.8}, {"member": "H₂F₃⁻", "note": "Associative. Its record lists a doubt.", "ωB97M-V": 76.6, "LC-ωPBE-D3(BJ)": 87.1, "ωB97M-V in C-PCM": 88.0}, {"member": "HF with H₃O⁺", "note": "Associative. Its zero leaves out the coming together of HF and H₃O⁺ from a dilute bath, whose free energy is +21 kJ/mol by ωB97M-V at 1 mol/L, from three waters round each.", "ωB97M-V": 97.3, "PBE0-D3(BJ)": 97.6, "r²SCAN-D4": 83.5, "LC-ωPBE-D3(BJ)": 102.6, "ωB97M-V in C-PCM": 107.6}, {"member": "F⁻ with NH₄⁺", "note": "Associative. Its zero leaves out the coming together of F⁻ and NH₄⁺ from a dilute bath, whose free energy is −6 kJ/mol by ωB97M-V at 1 mol/L, from three waters round each.", "ωB97M-V": 89.5, "PBE0-D3(BJ)": 81.7, "r²SCAN-D4": 73.0, "LC-ωPBE-D3(BJ)": 94.9, "ωB97M-V in C-PCM": 84.9}, {"member": "HF₂⁻ with NH₄⁺", "note": "Associative. Its zero leaves out the coming together of HF₂⁻ and NH₄⁺ from a dilute bath, whose free energy is +11 kJ/mol by ωB97M-V at 1 mol/L, from three waters round each.", "ωB97M-V": 78.7, "PBE0-D3(BJ)": 76.6, "r²SCAN-D4": 65.0, "LC-ωPBE-D3(BJ)": 81.2, "ωB97M-V in C-PCM": 84.6}, {"member": "HF with HCl", "note": "Associative. Its zero leaves out the coming together of Cl⁻, H₃O⁺ and HF from a dilute bath, whose free energy is +45 kJ/mol by ωB97M-V at 1 mol/L, from three waters round each.", "ωB97M-V": 85.9, "PBE0-D3(BJ)": 97.2, "r²SCAN-D4": 90.7, "LC-ωPBE-D3(BJ)": 89.8, "ωB97M-V in C-PCM": 93.9}, {"member": "HF with acetic acid", "note": "Associative. Its zero leaves out the coming together of C₂H₄O₂ and HF from a dilute bath, whose free energy is +5 kJ/mol by ωB97M-V at 1 mol/L, from three waters round each.", "ωB97M-V": 80.9, "PBE0-D3(BJ)": 76.9, "r²SCAN-D4": 63.7, "LC-ωPBE-D3(BJ)": 82.7, "ωB97M-V in C-PCM": 94.1}, {"member": "water, helped by HF", "note": "Associative.", "ωB97M-V": 114.8, "PBE0-D3(BJ)": 109.1, "r²SCAN-D4": 95.0, "LC-ωPBE-D3(BJ)": 113.4, "ωB97M-V in C-PCM": 129.9}, {"member": "water, helped by F⁻", "note": "Associative.", "ωB97M-V": 109.7, "PBE0-D3(BJ)": 104.7, "r²SCAN-D4": 86.6, "LC-ωPBE-D3(BJ)": 117.5, "ωB97M-V in C-PCM": 101.3}, {"member": "H₃PO₄", "note": "Associative.", "ωB97M-V": 113.4, "PBE0-D3(BJ)": 97.8, "r²SCAN-D4": 87.0, "LC-ωPBE-D3(BJ)": 106.2, "ωB97M-V in C-PCM": 115.7}, {"member": "water, helped by H₃PO₄", "note": "Associative.", "ωB97M-V": 113.7, "PBE0-D3(BJ)": 103.7, "r²SCAN-D4": 90.3, "LC-ωPBE-D3(BJ)": 108.3, "ωB97M-V in C-PCM": 112.8}, {"member": "HCl", "note": "Direct. Its zero leaves out the coming together of Cl⁻ and H₃O⁺ from a dilute bath, whose free energy is +22 kJ/mol by ωB97M-V at 1 mol/L, from three waters round each.", "ωB97M-V": 132.7, "PBE0-D3(BJ)": 129.5, "r²SCAN-D4": 122.7, "LC-ωPBE-D3(BJ)": 130.6, "ωB97M-V in C-PCM": 135.7}, {"member": "NH₃", "note": "Associative.", "ωB97M-V": 133.0, "PBE0-D3(BJ)": 127.8, "r²SCAN-D4": 110.3, "LC-ωPBE-D3(BJ)": 128.8, "ωB97M-V in C-PCM": 140.4}, {"member": "water, helped by NH₃", "note": "Associative.", "ωB97M-V": 82.2, "PBE0-D3(BJ)": 73.6, "r²SCAN-D4": 59.1, "LC-ωPBE-D3(BJ)": 82.2, "ωB97M-V in C-PCM": 86.9}, {"member": "water, helped by ethylenediamine", "note": "Associative.", "ωB97M-V": 62.2, "PBE0-D3(BJ)": 58.8, "r²SCAN-D4": 53.6, "LC-ωPBE-D3(BJ)": 59.8, "ωB97M-V in C-PCM": 59.4}, {"member": "OH⁻ with N(CH₃)₄⁺", "note": "Associative. Its zero leaves out the coming together of C₄H₁₂N⁺ and OH⁻ from a dilute bath, whose free energy is +6 kJ/mol by ωB97M-V at 1 mol/L, from three waters round each.", "ωB97M-V": 48.5, "PBE0-D3(BJ)": 49.9, "r²SCAN-D4": 43.4, "LC-ωPBE-D3(BJ)": 49.1, "ωB97M-V in C-PCM": 57.9}, {"member": "NH₂O⁻", "note": "Associative.", "ωB97M-V": 55.2, "PBE0-D3(BJ)": 51.2, "r²SCAN-D4": 38.5, "LC-ωPBE-D3(BJ)": 51.0, "ωB97M-V in C-PCM": 56.4}, {"member": "HO₂⁻, keeping its O–O bond", "note": "Associative.", "ωB97M-V": 63.0, "PBE0-D3(BJ)": 58.0, "r²SCAN-D4": 48.1, "LC-ωPBE-D3(BJ)": 66.8, "ωB97M-V in C-PCM": 57.6}, {"member": "H₂O₂, as an oxidant", "note": "Oxidation in several steps.", "ωB97M-V": 128.8, "PBE0-D3(BJ)": 105.2, "r²SCAN-D4": 69.0, "LC-ωPBE-D3(BJ)": 143.9, "CCSD(T)": 126.7, "ωB97M-V in C-PCM": 134.0}, {"member": "HO₂⁻, as an oxidant", "note": "Oxidation in several steps.", "ωB97M-V": 78.3, "PBE0-D3(BJ)": 63.5, "r²SCAN-D4": 42.2, "LC-ωPBE-D3(BJ)": 103.3, "CCSD(T)": 67.7, "ωB97M-V in C-PCM": 75.3}, {"member": "peracetic acid, as an oxidant", "note": "Oxidation in several steps.", "ωB97M-V": 111.4, "PBE0-D3(BJ)": 96.0, "r²SCAN-D4": 62.4, "LC-ωPBE-D3(BJ)": 126.7, "ωB97M-V in C-PCM": 121.6}, {"member": "H₂O₂ with H₃O⁺, as an oxidant", "note": "Oxidation in several steps. Its zero leaves out the coming together of H₂O₂ and H₃O⁺ from a dilute bath, whose free energy is +17 kJ/mol by ωB97M-V at 1 mol/L, from three waters round each.", "ωB97M-V": 129.6, "PBE0-D3(BJ)": 115.1, "r²SCAN-D4": 84.2, "LC-ωPBE-D3(BJ)": 142.2, "ωB97M-V in C-PCM": 132.0}, {"member": "H₂O₂ with HF, as an oxidant", "note": "Oxidation in several steps. Its zero leaves out the coming together of HF and H₂O₂ from a dilute bath, whose free energy is +10 kJ/mol by ωB97M-V at 1 mol/L, from three waters round each.", "ωB97M-V": 129.5, "PBE0-D3(BJ)": 103.0, "r²SCAN-D4": 71.2, "LC-ωPBE-D3(BJ)": 142.8, "ωB97M-V in C-PCM": 134.5}, {"member": "H₂O₂ with F⁻, as an oxidant", "note": "Oxidation in several steps. Its zero leaves out the coming together of F⁻ and H₂O₂ from a dilute bath, whose free energy is −6 kJ/mol by ωB97M-V at 1 mol/L, from three waters round each.", "ωB97M-V": 130.9, "PBE0-D3(BJ)": 104.0, "r²SCAN-D4": 64.0, "LC-ωPBE-D3(BJ)": 151.7, "ωB97M-V in C-PCM": 121.6}, {"member": "H₂O₂ with NH₃, as an oxidant", "note": "Oxidation in several steps. Its zero leaves out the coming together of NH₃ and H₂O₂ from a dilute bath, whose free energy is +3 kJ/mol by ωB97M-V at 1 mol/L, from three waters round each.", "ωB97M-V": 91.0, "PBE0-D3(BJ)": 75.3, "r²SCAN-D4": 59.7, "LC-ωPBE-D3(BJ)": 109.7, "ωB97M-V in C-PCM": 92.7}, {"member": "H₂O₂ with HCl, as an oxidant", "note": "Oxidation in several steps. Its zero leaves out the coming together of Cl⁻, H₃O⁺ and H₂O₂ from a dilute bath, whose free energy is +42 kJ/mol by ωB97M-V at 1 mol/L, from three waters round each.", "ωB97M-V": 126.8, "PBE0-D3(BJ)": 111.7, "LC-ωPBE-D3(BJ)": 137.3, "ωB97M-V in C-PCM": 128.6}, {"member": "peracetic acid with HF, as an oxidant", "note": "Oxidation in several steps. Its zero leaves out the coming together of C₂H₄O₃ and HF from a dilute bath, whose free energy is +7 kJ/mol by ωB97M-V at 1 mol/L, from three waters round each.", "ωB97M-V": 114.9, "PBE0-D3(BJ)": 96.1, "r²SCAN-D4": 65.2, "LC-ωPBE-D3(BJ)": 127.1, "ωB97M-V in C-PCM": 121.9}, {"member": "H₂SO₅, as an oxidant", "note": "Oxidation in several steps. Its zero leaves out the coming together of HSO₅⁻ and H₃O⁺ from a dilute bath, whose free energy is +20 kJ/mol by ωB97M-V at 1 mol/L, from three waters round each. Its record lists a doubt.", "ωB97M-V": 126.8, "PBE0-D3(BJ)": 108.2, "r²SCAN-D4": 86.3, "LC-ωPBE-D3(BJ)": 135.7, "ωB97M-V in C-PCM": 135.1}, {"member": "HOCl, as an oxidant", "note": "Oxidation in several steps.", "ωB97M-V": 123.8, "PBE0-D3(BJ)": 101.5, "r²SCAN-D4": 68.9, "LC-ωPBE-D3(BJ)": 139.7, "ωB97M-V in C-PCM": 133.4}, {"member": "ClO⁻, as an oxidant", "note": "Oxidation in several steps.", "ωB97M-V": 70.8, "PBE0-D3(BJ)": 58.3, "r²SCAN-D4": 40.2, "LC-ωPBE-D3(BJ)": 93.7, "ωB97M-V in C-PCM": 68.8}, {"member": "Cl₂, as an oxidant", "note": "Oxidation in one step.", "ωB97M-V": 51.7, "PBE0-D3(BJ)": 62.5, "r²SCAN-D4": 68.5, "LC-ωPBE-D3(BJ)": 47.6, "ωB97M-V in C-PCM": 54.3}, {"member": "Br₂, as an oxidant", "note": "Oxidation in one step.", "ωB97M-V": 63.9, "PBE0-D3(BJ)": 59.6, "r²SCAN-D4": 56.9, "LC-ωPBE-D3(BJ)": 65.1}]}, {"quantity": "the path's highest free energy above the separate reactants at 25 °C, in kJ/mol", "methods_and_checks": ["Each cluster is a free molecule, whose name gives the bond that breaks after a dash, or as atoms 1 and 2 of its SMILES, and one step's rate isn't a film's etch rate. The functionals' values are def2-TZVPD single points by PySCF 2.15.1, in SMD water unless another continuum is named, on B3LYP-D4's structures, which a learned potential proposed, and with B3LYP-D4's vibrations. Any CCSD(T) is Psi4 1.11's DLPNO, with MP2's correction to the basis limit and ωB97M-V's solvation. The separate reactants are the cluster alone, and the etchant with its waters, each at 1 mol/L but for water, which is pure. Every method's barrier is along the path whose top is the lowest found by ωB97M-V, though it may start from a minimum beside that path, and every method's highest free energy is on that same path, which needn't be the lowest by the other methods. These calculations missed their check against measurements. ωB97M-V's barriers are 13 kJ/mol (17%) off on average for molecules in water, and order 49 of 53 clearly different pairs rightly, but its differences are about as far off as the measured ones are large. Against films' etch rates it's 27 kJ/mol (30%) off for Si, Ge and their compounds, and 44 (54%) too low for metals' oxides. It orders only 24 of 35 clear pairs of films rightly, and wrongly makes nitride faster than silica in dilute HF, and Ge slower than Si in H₂O₂.", {"for": ["H₃O⁺ (hydrolysis)"], "about": "H₃O⁺ has to stay beside the bond, and one of its own few waters attacks, so its barrier is probably higher than in a bath. "}, {"for": ["H₃O⁺ (hydrolysis)", "water, helped by HF", "water, helped by F⁻", "water, helped by H₃PO₄", "water, helped by NH₃", "water, helped by ethylenediamine", "OH⁻ with N(CH₃)₄⁺"], "about": "Water's own path also runs in such a bath, so a barrier above water's doesn't mean that this etchant slows the step."}, {"for": ["two HF", "HF with H₃O⁺", "F⁻ with NH₄⁺", "HF₂⁻ with NH₄⁺", "HF with HCl", "HF with acetic acid", "HCl", "OH⁻ with N(CH₃)₄⁺", "H₂O₂ with H₃O⁺, as an oxidant", "H₂O₂ with HF, as an oxidant", "H₂O₂ with F⁻, as an oxidant", "H₂O₂ with NH₃, as an oxidant", "H₂O₂ with HCl, as an oxidant", "peracetic acid with HF, as an oxidant", "H₂SO₅, as an oxidant"], "about": "The etchant's parts start together, and the cost of bringing them together from a dilute bath is left out."}, {"for": ["H₂O₂, as an oxidant", "HO₂⁻, as an oxidant", "peracetic acid, as an oxidant", "H₂O₂ with H₃O⁺, as an oxidant", "H₂O₂ with HF, as an oxidant", "H₂O₂ with F⁻, as an oxidant", "H₂O₂ with NH₃, as an oxidant", "H₂O₂ with HCl, as an oxidant", "peracetic acid with HF, as an oxidant", "H₂SO₅, as an oxidant"], "about": "In our oxidations by peroxides, ωB97M-V is on average 14 kJ/mol (about 12% of the barrier) above CCSD(T) at 100 highest saddles whose O–O is over 1.7 Å, by up to 49, but on average level with it at 292 shorter ones. So a barrier with a long O–O is probably too high, and its choice between two mechanisms with unlike O–O lengths is unreliable."}, {"for": ["H₂O₂, as an oxidant", "HO₂⁻, as an oxidant", "peracetic acid, as an oxidant", "H₂O₂ with H₃O⁺, as an oxidant", "H₂O₂ with HF, as an oxidant", "H₂O₂ with F⁻, as an oxidant", "H₂O₂ with NH₃, as an oxidant", "H₂O₂ with HCl, as an oxidant", "peracetic acid with HF, as an oxidant", "H₂SO₅, as an oxidant", "HOCl, as an oxidant", "ClO⁻, as an oxidant", "Cl₂, as an oxidant", "Br₂, as an oxidant"], "about": "The products' complex is the lowest oxidised form that was found, which may lie further steps beyond the last saddle."}, {"for": ["HOCl, as an oxidant", "ClO⁻, as an oxidant"], "about": "The search sought only the transfer of the oxidant's O, and not of its Cl, which may be much faster."}], "members": [{"member": "water", "ωB97M-V": 112.4, "PBE0-D3(BJ)": 102.8, "r²SCAN-D4": 87.3, "LC-ωPBE-D3(BJ)": 112.8, "CCSD(T)": 124.2, "ωB97M-V in C-PCM": 117.7}, {"member": "H₃O⁺ (hydrolysis)", "PBE0-D3(BJ)": 132.0, "r²SCAN-D4": 119.1, "LC-ωPBE-D3(BJ)": 140.8, "ωB97M-V in C-PCM": 151.8}, {"member": "HF", "ωB97M-V": 83.3, "PBE0-D3(BJ)": 79.4, "r²SCAN-D4": 64.1, "LC-ωPBE-D3(BJ)": 85.3, "CCSD(T)": 95.3, "ωB97M-V in C-PCM": 91.8}, {"member": "F⁻", "ωB97M-V": 78.9, "PBE0-D3(BJ)": 75.5, "r²SCAN-D4": 63.8, "LC-ωPBE-D3(BJ)": 85.4, "CCSD(T)": 91.6, "ωB97M-V in C-PCM": 77.6}, {"member": "HF₂⁻", "ωB97M-V": 88.0, "PBE0-D3(BJ)": 101.3, "r²SCAN-D4": 85.9, "LC-ωPBE-D3(BJ)": 101.9, "CCSD(T)": 102.5, "ωB97M-V in C-PCM": 90.5}, {"member": "two HF", "ωB97M-V": 91.5, "PBE0-D3(BJ)": 91.6, "r²SCAN-D4": 74.9, "LC-ωPBE-D3(BJ)": 94.8, "ωB97M-V in C-PCM": 105.8}, {"member": "H₂F₃⁻", "ωB97M-V": 76.6, "LC-ωPBE-D3(BJ)": 87.1, "ωB97M-V in C-PCM": 88.0}, {"member": "HF with H₃O⁺", "ωB97M-V": 97.3, "PBE0-D3(BJ)": 97.6, "r²SCAN-D4": 83.5, "LC-ωPBE-D3(BJ)": 102.6, "ωB97M-V in C-PCM": 107.6}, {"member": "F⁻ with NH₄⁺", "ωB97M-V": 89.5, "PBE0-D3(BJ)": 81.7, "r²SCAN-D4": 73.0, "LC-ωPBE-D3(BJ)": 94.9, "ωB97M-V in C-PCM": 84.9}, {"member": "HF₂⁻ with NH₄⁺", "ωB97M-V": 78.7, "PBE0-D3(BJ)": 76.6, "r²SCAN-D4": 65.0, "LC-ωPBE-D3(BJ)": 81.2, "ωB97M-V in C-PCM": 84.6}, {"member": "HF with HCl", "ωB97M-V": 85.9, "PBE0-D3(BJ)": 97.2, "r²SCAN-D4": 90.7, "LC-ωPBE-D3(BJ)": 89.8, "ωB97M-V in C-PCM": 93.9}, {"member": "HF with acetic acid", "ωB97M-V": 80.9, "PBE0-D3(BJ)": 76.9, "r²SCAN-D4": 63.7, "LC-ωPBE-D3(BJ)": 82.7, "ωB97M-V in C-PCM": 94.1}, {"member": "water, helped by HF", "ωB97M-V": 114.8, "PBE0-D3(BJ)": 109.1, "r²SCAN-D4": 95.0, "LC-ωPBE-D3(BJ)": 113.4, "ωB97M-V in C-PCM": 129.9}, {"member": "water, helped by F⁻", "ωB97M-V": 109.7, "PBE0-D3(BJ)": 104.7, "r²SCAN-D4": 86.6, "LC-ωPBE-D3(BJ)": 117.5, "ωB97M-V in C-PCM": 101.3}, {"member": "H₃PO₄", "ωB97M-V": 113.4, "PBE0-D3(BJ)": 97.8, "r²SCAN-D4": 87.0, "LC-ωPBE-D3(BJ)": 106.2, "ωB97M-V in C-PCM": 115.7}, {"member": "water, helped by H₃PO₄", "ωB97M-V": 113.7, "PBE0-D3(BJ)": 103.7, "r²SCAN-D4": 90.3, "LC-ωPBE-D3(BJ)": 108.3, "ωB97M-V in C-PCM": 112.8}, {"member": "HCl", "ωB97M-V": 132.7, "PBE0-D3(BJ)": 129.5, "r²SCAN-D4": 122.7, "LC-ωPBE-D3(BJ)": 130.6, "ωB97M-V in C-PCM": 135.7}, {"member": "NH₃", "ωB97M-V": 133.0, "PBE0-D3(BJ)": 127.8, "r²SCAN-D4": 110.3, "LC-ωPBE-D3(BJ)": 128.8, "ωB97M-V in C-PCM": 140.4}, {"member": "water, helped by NH₃", "ωB97M-V": 82.2, "PBE0-D3(BJ)": 73.6, "r²SCAN-D4": 59.1, "LC-ωPBE-D3(BJ)": 82.2, "ωB97M-V in C-PCM": 86.9}, {"member": "water, helped by ethylenediamine", "ωB97M-V": 62.2, "PBE0-D3(BJ)": 58.8, "r²SCAN-D4": 53.6, "LC-ωPBE-D3(BJ)": 59.8, "ωB97M-V in C-PCM": 59.4}, {"member": "OH⁻ with N(CH₃)₄⁺", "ωB97M-V": 43.9, "PBE0-D3(BJ)": 49.9, "r²SCAN-D4": 43.4, "LC-ωPBE-D3(BJ)": 49.1, "ωB97M-V in C-PCM": 43.3}, {"member": "NH₂O⁻", "ωB97M-V": 48.9, "PBE0-D3(BJ)": 51.2, "r²SCAN-D4": 34.3, "LC-ωPBE-D3(BJ)": 51.0, "ωB97M-V in C-PCM": 48.8}, {"member": "HO₂⁻, keeping its O–O bond", "ωB97M-V": 63.0, "PBE0-D3(BJ)": 58.0, "r²SCAN-D4": 48.1, "LC-ωPBE-D3(BJ)": 66.8, "ωB97M-V in C-PCM": 57.6}, {"member": "H₂O₂, as an oxidant", "ωB97M-V": 128.8, "PBE0-D3(BJ)": 105.2, "r²SCAN-D4": 69.0, "LC-ωPBE-D3(BJ)": 143.9, "CCSD(T)": 126.7, "ωB97M-V in C-PCM": 134.0}, {"member": "HO₂⁻, as an oxidant", "ωB97M-V": 78.3, "PBE0-D3(BJ)": 63.5, "r²SCAN-D4": 42.2, "LC-ωPBE-D3(BJ)": 103.3, "CCSD(T)": 67.7, "ωB97M-V in C-PCM": 75.3}, {"member": "peracetic acid, as an oxidant", "ωB97M-V": 111.4, "PBE0-D3(BJ)": 96.0, "r²SCAN-D4": 62.4, "LC-ωPBE-D3(BJ)": 126.7, "ωB97M-V in C-PCM": 121.6}, {"member": "H₂O₂ with H₃O⁺, as an oxidant", "ωB97M-V": 129.6, "PBE0-D3(BJ)": 115.1, "r²SCAN-D4": 84.2, "LC-ωPBE-D3(BJ)": 142.2, "ωB97M-V in C-PCM": 132.0}, {"member": "H₂O₂ with HF, as an oxidant", "ωB97M-V": 129.5, "PBE0-D3(BJ)": 103.0, "r²SCAN-D4": 71.2, "LC-ωPBE-D3(BJ)": 142.8, "ωB97M-V in C-PCM": 134.5}, {"member": "H₂O₂ with F⁻, as an oxidant", "ωB97M-V": 130.9, "PBE0-D3(BJ)": 104.0, "r²SCAN-D4": 64.0, "LC-ωPBE-D3(BJ)": 151.7, "ωB97M-V in C-PCM": 121.6}, {"member": "H₂O₂ with NH₃, as an oxidant", "ωB97M-V": 91.0, "PBE0-D3(BJ)": 75.3, "r²SCAN-D4": 59.7, "LC-ωPBE-D3(BJ)": 109.7, "ωB97M-V in C-PCM": 92.7}, {"member": "H₂O₂ with HCl, as an oxidant", "ωB97M-V": 126.8, "PBE0-D3(BJ)": 111.7, "LC-ωPBE-D3(BJ)": 137.3, "ωB97M-V in C-PCM": 128.6}, {"member": "peracetic acid with HF, as an oxidant", "ωB97M-V": 114.9, "PBE0-D3(BJ)": 96.1, "r²SCAN-D4": 65.2, "LC-ωPBE-D3(BJ)": 127.1, "ωB97M-V in C-PCM": 121.9}, {"member": "H₂SO₅, as an oxidant", "ωB97M-V": 126.8, "PBE0-D3(BJ)": 108.2, "r²SCAN-D4": 86.3, "LC-ωPBE-D3(BJ)": 135.7, "ωB97M-V in C-PCM": 135.1}, {"member": "HOCl, as an oxidant", "ωB97M-V": 123.8, "PBE0-D3(BJ)": 101.5, "r²SCAN-D4": 68.9, "LC-ωPBE-D3(BJ)": 139.7, "ωB97M-V in C-PCM": 133.4}, {"member": "ClO⁻, as an oxidant", "ωB97M-V": 70.8, "PBE0-D3(BJ)": 58.3, "r²SCAN-D4": 40.2, "LC-ωPBE-D3(BJ)": 93.7, "ωB97M-V in C-PCM": 68.8}, {"member": "Cl₂, as an oxidant", "ωB97M-V": 51.7, "PBE0-D3(BJ)": 62.5, "r²SCAN-D4": 68.5, "LC-ωPBE-D3(BJ)": 47.6, "ωB97M-V in C-PCM": 54.3}, {"member": "Br₂, as an oxidant", "ωB97M-V": 63.9, "PBE0-D3(BJ)": 59.6, "r²SCAN-D4": 56.9, "LC-ωPBE-D3(BJ)": 65.1}]}, {"quantity": "the free energy of the whole reaction with the neutral reagent, between separate molecules with no explicit water at 25 °C, in kJ/mol", "methods_and_checks": ["Each cluster is a free molecule, whose name gives the bond that breaks after a dash, or as atoms 1 and 2 of its SMILES, and one step's rate isn't a film's etch rate. The functionals' values are def2-TZVPD single points by PySCF 2.15.1, in SMD water unless another continuum is named, on B3LYP-D4's structures, which a learned potential proposed, and with B3LYP-D4's vibrations. Any CCSD(T) is Psi4 1.11's DLPNO, with MP2's correction to the basis limit and ωB97M-V's solvation. The separate reactants are the cluster alone, and the etchant with its waters, each at 1 mol/L but for water, which is pure.", "Against eight measured equilibria, ωB97M-V's net reactions are 28 kJ/mol (109%) too favourable for the four in which HF replaces a borate's OH, and 6 (47%) off on average for the rest.", {"for": ["HF"], "about": "Against the NBS tables (Wagman et al., J. Phys. Chem. Ref. Data 11, Suppl. 2, 1982), ωB97M-V in SMD hydrates a lone HF 14 kJ/mol (43%) too weakly, and a water 4 kJ/mol (16%) too strongly, which by itself makes the side with HF too high."}], "members": [{"member": "water", "ωB97M-V": -85.3, "PBE0-D3(BJ)": -78.4, "r²SCAN-D4": -92.1, "LC-ωPBE-D3(BJ)": -81.6, "CCSD(T)": -84.3, "ωB97M-V in C-PCM": -93.2}, {"member": "HF", "ωB97M-V": -117.5, "PBE0-D3(BJ)": -108.8, "r²SCAN-D4": -126.5, "LC-ωPBE-D3(BJ)": -111.9, "CCSD(T)": -118.0, "ωB97M-V in C-PCM": -123.5}, {"member": "H₃PO₄", "ωB97M-V": -78.5, "PBE0-D3(BJ)": -71.7, "r²SCAN-D4": -82.9, "LC-ωPBE-D3(BJ)": -79.1, "CCSD(T)": -77.9, "ωB97M-V in C-PCM": -82.4}, {"member": "HCl", "ωB97M-V": -75.9, "PBE0-D3(BJ)": -73.6, "r²SCAN-D4": -82.1, "LC-ωPBE-D3(BJ)": -74.2, "CCSD(T)": -75.6, "ωB97M-V in C-PCM": -78.4}, {"member": "NH₃", "ωB97M-V": -41.1, "PBE0-D3(BJ)": -36.5, "r²SCAN-D4": -45.1, "LC-ωPBE-D3(BJ)": -41.0, "CCSD(T)": -38.8, "ωB97M-V in C-PCM": -42.7}, {"member": "H₂O₂, as an oxidant", "ωB97M-V": -442.8, "PBE0-D3(BJ)": -436.6, "r²SCAN-D4": -441.3, "LC-ωPBE-D3(BJ)": -443.6, "CCSD(T)": -454.7, "ωB97M-V in C-PCM": -440.8}, {"member": "peracetic acid, as an oxidant", "ωB97M-V": -446.1, "PBE0-D3(BJ)": -437.6, "r²SCAN-D4": -435.1, "LC-ωPBE-D3(BJ)": -448.0, "CCSD(T)": -455.3, "ωB97M-V in C-PCM": -442.2}, {"member": "H₂SO₅, as an oxidant", "ωB97M-V": -465.0, "PBE0-D3(BJ)": -458.7, "r²SCAN-D4": -455.8, "LC-ωPBE-D3(BJ)": -469.3, "CCSD(T)": -474.5, "ωB97M-V in C-PCM": -462.1}, {"member": "HOCl, as an oxidant", "ωB97M-V": -357.9, "PBE0-D3(BJ)": -353.1, "r²SCAN-D4": -359.6, "LC-ωPBE-D3(BJ)": -362.8, "CCSD(T)": -364.1, "ωB97M-V in C-PCM": -358.8}, {"member": "Cl₂, as an oxidant", "ωB97M-V": -286.5, "PBE0-D3(BJ)": -284.6, "r²SCAN-D4": -290.5, "LC-ωPBE-D3(BJ)": -295.9, "CCSD(T)": -288.5, "ωB97M-V in C-PCM": -287.5}, {"member": "Br₂, as an oxidant", "ωB97M-V": -196.6, "PBE0-D3(BJ)": -194.6, "r²SCAN-D4": -198.6, "LC-ωPBE-D3(BJ)": -206.5, "CCSD(T)": -193.7, "ωB97M-V in C-PCM": -198.0}], "agreement": {"margin": 4.0, "all methods": {"on_each_member's_sign": {"agree": 11, "disagree": 0}, "on_each_pair's_order": {"agree": 52, "disagree": 1, "too_close_to_tell": 2}}, "PBE0-D3(BJ) against ωB97M-V": {"on_each_member's_sign": {"agree": 11, "disagree": 0}, "on_each_pair's_order": {"agree": 53, "disagree": 0, "too_close_to_tell": 2}, "mean_difference": 5.36, "mean_absolute_difference_as_percent_of_the_mean_size": 2.3, "mean_absolute_difference_in_changes_between_members_as_percent_of_their_mean_size": 1.5}, "r²SCAN-D4 against ωB97M-V": {"on_each_member's_sign": {"agree": 11, "disagree": 0}, "on_each_pair's_order": {"agree": 53, "disagree": 0, "too_close_to_tell": 2}, "mean_difference": -1.49, "mean_absolute_difference_as_percent_of_the_mean_size": 2.3, "mean_absolute_difference_in_changes_between_members_as_percent_of_their_mean_size": 3.6}, "LC-ωPBE-D3(BJ) against ωB97M-V": {"on_each_member's_sign": {"agree": 11, "disagree": 0}, "on_each_pair's_order": {"agree": 52, "disagree": 0, "too_close_to_tell": 3}, "mean_difference": -1.88, "mean_absolute_difference_as_percent_of_the_mean_size": 1.7, "mean_absolute_difference_in_changes_between_members_as_percent_of_their_mean_size": 3.0}, "CCSD(T) against ωB97M-V": {"on_each_member's_sign": {"agree": 11, "disagree": 0}, "on_each_pair's_order": {"agree": 53, "disagree": 0, "too_close_to_tell": 2}, "mean_difference": -2.93, "mean_absolute_difference_as_percent_of_the_mean_size": 1.8, "mean_absolute_difference_in_changes_between_members_as_percent_of_their_mean_size": 3.1}, "ωB97M-V in C-PCM against ωB97M-V": {"on_each_member's_sign": {"agree": 11, "disagree": 0}, "on_each_pair's_order": {"agree": 53, "disagree": 0, "too_close_to_tell": 2}, "mean_difference": -1.49, "mean_absolute_difference_as_percent_of_the_mean_size": 1.3, "mean_absolute_difference_in_changes_between_members_as_percent_of_their_mean_size": 2.1}}}]}